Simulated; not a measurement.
{"formula": "KSrPS4", "space_group": "Pnma", "property": "surface energy and band edges", "of": {"face": "(0 1 0)", "termination": "half a plane of S, with KSrPS2 at 1.64 Å beneath it as cut"}, "method": {"name": "r²SCAN+rVV10 on a slab, with HSE06 for the band edges that are marked so", "program": "dft", "known_error": "In our tests on ten faces, ionisation energies were on average 0.4 eV off in HSE06 and 0.8 in r²SCAN, and up to 1.1 and 1.7 too low (MgO), and seven faces' affinities 0.3 and 0.4 eV off on average, and up to 0.9 and 1.2; the surface energy is untested."}, "notes": ["The cut leaves half of one plane on each side, and a face that ends in a whole plane can have very different values.", "The cut breaks 7.3 K–S (3.32 to 3.40 Å) and 7.3 Sr–S (3.03 to 3.42 Å) bonds per nm², for the two new faces together.", "The slab is bare and stoichiometric. A learned potential (PET-OMat) chose its cut and starting positions, from which r²SCAN+rVV10 relaxed it, with its middle held. A reconstruction may have been missed.", "The remaining notes are on the crystal's structure and ground state.", "The gap in r²SCAN+rVV10 is typically 20 to 30% too narrow, by our tests."], "values": {"surface_energy_J_per_m2": 0.36, "ionisation_energy_eV": 6.02, "electron_affinity_eV": 3.03, "ionisation_energy_hse06_eV": 6.44, "electron_affinity_hse06_eV": 2.71, "gap_at_face_eV": 2.99, "tensile_surface_stress_averaged_over_directions_N_per_m": -0.1, "outer_atoms_move_out_from_slab_middle_A": {"S": -0.09}}, "structure": {"cell": {"a": 16.677, "b": 6.62, "c": 6.549}, "sites": [["K", "4c", 0.2117, 0.25, 0.0235], ["Sr", "4c", 0.4768, 0.25, 0.21], ["P", "4c", 0.4014, 0.25, 0.7214], ["S", "4c", 0.0222, 0.25, 0.8435], ["S", "4c", 0.3305, 0.25, 0.4696], ["S", "8d", 0.1224, 0.5028, 0.3981]], "relaxed_in": "r²SCAN+rVV10", "starting_structure": "a measured one from the Crystallography Open Database", "slab": {"atoms": 84, "thickness_A": 19.9, "surface_cell": {"a": 6.55, "b": 16.68, "gamma": 90.0}}}, "ground_state": {"method": "r²SCAN+rVV10", "program": "dft", "energy_above_hull_meV_per_atom": 0, "magnetic_order": "none"}, "run_times": {"this_property": ["The learned potential PET-OMat, first guess at the structure, which DFT may not use (28 atoms): 8 s on 4 vCPUs (AMD EPYC).", "The learned potential PET-OMat, screening and relaxations of candidate slabs, 3 runs (at most 128 atoms): from 75 s (1 face) to 8.1 min (14 faces) on 16 vCPUs, summing to 11 min.", "r²SCAN+rVV10 relaxation in a fixed cell, 6 runs (cell with vacuum): from 19 s (28 atoms, 9 k-points, 5 steps) to 53 s (84 atoms, 3 k-points, 4 steps) on 16 vCPUs (Intel Xeon), summing to 3.5 min.", "r²SCAN+rVV10 single point, 10 runs: from 11 s (28 atoms, 32 k-points) to 45 s (84 atoms, 8 k-points, cell with vacuum) on 16 vCPUs (Intel Xeon), summing to 4.0 min.", "r²SCAN+rVV10 single point, 2 runs (28 atoms): 18 s (4 k-points, cell with vacuum) and 18 s (20 k-points) on 4 vCPUs (Intel Xeon).", "r²SCAN+rVV10 single point with band energies, 3 runs (cell with vacuum): from 81 s (56 atoms, 16 k-points, bands at 16 k-points) to 2.1 min (84 atoms, 8 k-points, bands at 14 k-points) on 16 vCPUs (Intel Xeon), summing to 5.0 min.", "r²SCAN+rVV10 single point with band energies, 2 runs (28 atoms, bands at 1 k-point): 15 s (18 k-points) and 17 s (12 k-points) on 4 vCPUs (Intel Xeon).", "HSE06 single point with band energies (28 atoms, 18 k-points, bands at 4 k-points): 30 s on 32 vCPUs (Intel Xeon).", "HSE06 single point, 3 runs (cell with vacuum): from 27 s (28 atoms, 4 k-points) to 72 s (56 atoms, 2 k-points) on 16 vCPUs (Intel Xeon), summing to 2.5 min.", "Together these used 7.2 vCPU-hours.", "These runs were for 3 cuts of its faces together."]}}